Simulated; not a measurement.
{"series": "Wet etching by H₂O₂, as an oxidant, with 3 further water molecules: Si–SiH₃, with F or SiH₃ on the centre", "what_changes": "the number of SiH₃ groups on the centre", "about": "These values are gathered from the members' own records, and the series may have further members that aren't given here. A pair of members is compared in the methods that have both. The methods disagree on it if two put it in opposite orders, each by more than any stated margin, and it's otherwise too close to tell if one is within that margin. Signs are counted likewise. A percentage is null where the mean size is within the margin. Agreement between methods doesn't show that they're right.", "quantities": [{"quantity": "the free-energy barrier at 25 °C, in kJ/mol, as the largest rise from the separate reactants, their complex or an intermediate", "methods_and_checks": ["Each cluster is a free molecule, whose name gives the bond that breaks after a dash, or as atoms 1 and 2 of its SMILES, and one step's rate isn't a film's etch rate. The functionals' values are def2-TZVPD single points by PySCF 2.15.1, in SMD water unless another continuum is named, on B3LYP-D4's structures, which a learned potential proposed, and with B3LYP-D4's vibrations. Any CCSD(T) is Psi4 1.11's DLPNO, with MP2's correction to the basis limit and ωB97M-V's solvation. The separate reactants are the cluster alone, and the etchant with its waters, each at 1 mol/L but for water, which is pure. Every method's barrier is along the path whose top is the lowest found by ωB97M-V, though it may start from a minimum beside that path, and every method's highest free energy is on that same path, which needn't be the lowest by the other methods. These calculations missed their check against measurements. ωB97M-V's barriers are 13 kJ/mol (17%) off on average for molecules in water, and order 49 of 53 clearly different pairs rightly, but its differences are about as far off as the measured ones are large. Against films' etch rates it's 27 kJ/mol (30%) off for Si, Ge and their compounds, and 44 (54%) too low for metals' oxides. It orders only 24 of 35 clear pairs of films rightly, and wrongly makes nitride faster than silica in dilute HF, and Ge slower than Si in H₂O₂.", "In our oxidations by peroxides, ωB97M-V is on average 14 kJ/mol (about 12% of the barrier) above CCSD(T) at 100 highest saddles whose O–O is over 1.7 Å, by up to 49, but on average level with it at 292 shorter ones. So a barrier with a long O–O is probably too high, and its choice between two mechanisms with unlike O–O lengths is unreliable.", "The products' complex is the lowest oxidised form that was found, which may lie further steps beyond the last saddle."], "members": [{"member": "SiF₃–SiH₃", "note": "Oxidation in several steps.", "ωB97M-V": 63.0, "PBE0-D3(BJ)": 47.7, "r²SCAN-D4": 27.5, "LC-ωPBE-D3(BJ)": 80.8, "CCSD(T)": 65.4, "ωB97M-V in C-PCM": 73.1}, {"member": "Si(SiH₃)F₂–SiH₃", "note": "Oxidation in several steps.", "ωB97M-V": 64.1, "PBE0-D3(BJ)": 53.1, "r²SCAN-D4": 26.1, "LC-ωPBE-D3(BJ)": 79.6, "CCSD(T)": 70.3, "ωB97M-V in C-PCM": 75.2}, {"member": "Si(SiH₃)₂F–SiH₃", "note": "Oxidation in several steps.", "ωB97M-V": 73.3, "PBE0-D3(BJ)": 64.4, "r²SCAN-D4": 41.5, "LC-ωPBE-D3(BJ)": 87.3, "ωB97M-V in C-PCM": 84.1}, {"member": "Si(SiH₃)₃–SiH₃", "note": "Oxidation in several steps.", "ωB97M-V": 128.5, "PBE0-D3(BJ)": 115.2, "r²SCAN-D4": 87.5, "LC-ωPBE-D3(BJ)": 148.1, "ωB97M-V in C-PCM": 140.7}], "agreement": {"margin": 4.0, "all methods": {"on_each_member's_sign": {"agree": 4, "disagree": 0}, "on_each_pair's_order": {"agree": 5, "disagree": 0, "too_close_to_tell": 1}}, "PBE0-D3(BJ) against ωB97M-V": {"on_each_member's_sign": {"agree": 4, "disagree": 0}, "on_each_pair's_order": {"agree": 5, "disagree": 0, "too_close_to_tell": 1}, "mean_difference": -12.1, "mean_absolute_difference_as_percent_of_the_mean_size": 14.7, "mean_absolute_difference_in_changes_between_members_as_percent_of_their_mean_size": 10.5}, "r²SCAN-D4 against ωB97M-V": {"on_each_member's_sign": {"agree": 4, "disagree": 0}, "on_each_pair's_order": {"agree": 5, "disagree": 0, "too_close_to_tell": 1}, "mean_difference": -36.6, "mean_absolute_difference_as_percent_of_the_mean_size": 44.5, "mean_absolute_difference_in_changes_between_members_as_percent_of_their_mean_size": 14.6}, "LC-ωPBE-D3(BJ) against ωB97M-V": {"on_each_member's_sign": {"agree": 4, "disagree": 0}, "on_each_pair's_order": {"agree": 5, "disagree": 0, "too_close_to_tell": 1}, "mean_difference": 16.7, "mean_absolute_difference_as_percent_of_the_mean_size": 20.3, "mean_absolute_difference_in_changes_between_members_as_percent_of_their_mean_size": 9.3}, "ωB97M-V in C-PCM against ωB97M-V": {"on_each_member's_sign": {"agree": 4, "disagree": 0}, "on_each_pair's_order": {"agree": 5, "disagree": 0, "too_close_to_tell": 1}, "mean_difference": 11.0, "mean_absolute_difference_as_percent_of_the_mean_size": 13.4, "mean_absolute_difference_in_changes_between_members_as_percent_of_their_mean_size": 3.2}, "CCSD(T) against ωB97M-V": {"on_each_member's_sign": {"agree": 2, "disagree": 0}, "on_each_pair's_order": {"agree": 0, "disagree": 0, "too_close_to_tell": 1}, "mean_difference": 4.3, "mean_absolute_difference_as_percent_of_the_mean_size": 6.8, "mean_absolute_difference_in_changes_between_members_as_percent_of_their_mean_size": null}}}, {"quantity": "the path's highest free energy above the separate reactants at 25 °C, in kJ/mol", "methods_and_checks": ["Each cluster is a free molecule, whose name gives the bond that breaks after a dash, or as atoms 1 and 2 of its SMILES, and one step's rate isn't a film's etch rate. The functionals' values are def2-TZVPD single points by PySCF 2.15.1, in SMD water unless another continuum is named, on B3LYP-D4's structures, which a learned potential proposed, and with B3LYP-D4's vibrations. Any CCSD(T) is Psi4 1.11's DLPNO, with MP2's correction to the basis limit and ωB97M-V's solvation. The separate reactants are the cluster alone, and the etchant with its waters, each at 1 mol/L but for water, which is pure. Every method's barrier is along the path whose top is the lowest found by ωB97M-V, though it may start from a minimum beside that path, and every method's highest free energy is on that same path, which needn't be the lowest by the other methods. These calculations missed their check against measurements. ωB97M-V's barriers are 13 kJ/mol (17%) off on average for molecules in water, and order 49 of 53 clearly different pairs rightly, but its differences are about as far off as the measured ones are large. Against films' etch rates it's 27 kJ/mol (30%) off for Si, Ge and their compounds, and 44 (54%) too low for metals' oxides. It orders only 24 of 35 clear pairs of films rightly, and wrongly makes nitride faster than silica in dilute HF, and Ge slower than Si in H₂O₂.", "In our oxidations by peroxides, ωB97M-V is on average 14 kJ/mol (about 12% of the barrier) above CCSD(T) at 100 highest saddles whose O–O is over 1.7 Å, by up to 49, but on average level with it at 292 shorter ones. So a barrier with a long O–O is probably too high, and its choice between two mechanisms with unlike O–O lengths is unreliable.", "The products' complex is the lowest oxidised form that was found, which may lie further steps beyond the last saddle."], "members": [{"member": "SiF₃–SiH₃", "ωB97M-V": 63.0, "PBE0-D3(BJ)": 47.7, "r²SCAN-D4": 27.5, "LC-ωPBE-D3(BJ)": 80.8, "CCSD(T)": 65.4, "ωB97M-V in C-PCM": 73.1}, {"member": "Si(SiH₃)F₂–SiH₃", "ωB97M-V": 64.1, "PBE0-D3(BJ)": 53.1, "r²SCAN-D4": 26.1, "LC-ωPBE-D3(BJ)": 79.6, "CCSD(T)": 70.3, "ωB97M-V in C-PCM": 75.2}, {"member": "Si(SiH₃)₂F–SiH₃", "ωB97M-V": 73.3, "PBE0-D3(BJ)": 64.4, "r²SCAN-D4": 41.5, "LC-ωPBE-D3(BJ)": 87.3, "ωB97M-V in C-PCM": 84.1}, {"member": "Si(SiH₃)₃–SiH₃", "ωB97M-V": 128.5, "PBE0-D3(BJ)": 115.2, "r²SCAN-D4": 87.5, "LC-ωPBE-D3(BJ)": 148.1, "ωB97M-V in C-PCM": 140.7}], "agreement": {"margin": 4.0, "all methods": {"on_each_member's_sign": {"agree": 4, "disagree": 0}, "on_each_pair's_order": {"agree": 5, "disagree": 0, "too_close_to_tell": 1}}, "PBE0-D3(BJ) against ωB97M-V": {"on_each_member's_sign": {"agree": 4, "disagree": 0}, "on_each_pair's_order": {"agree": 5, "disagree": 0, "too_close_to_tell": 1}, "mean_difference": -12.1, "mean_absolute_difference_as_percent_of_the_mean_size": 14.7, "mean_absolute_difference_in_changes_between_members_as_percent_of_their_mean_size": 10.5}, "r²SCAN-D4 against ωB97M-V": {"on_each_member's_sign": {"agree": 4, "disagree": 0}, "on_each_pair's_order": {"agree": 5, "disagree": 0, "too_close_to_tell": 1}, "mean_difference": -36.6, "mean_absolute_difference_as_percent_of_the_mean_size": 44.5, "mean_absolute_difference_in_changes_between_members_as_percent_of_their_mean_size": 14.6}, "LC-ωPBE-D3(BJ) against ωB97M-V": {"on_each_member's_sign": {"agree": 4, "disagree": 0}, "on_each_pair's_order": {"agree": 5, "disagree": 0, "too_close_to_tell": 1}, "mean_difference": 16.7, "mean_absolute_difference_as_percent_of_the_mean_size": 20.3, "mean_absolute_difference_in_changes_between_members_as_percent_of_their_mean_size": 9.3}, "ωB97M-V in C-PCM against ωB97M-V": {"on_each_member's_sign": {"agree": 4, "disagree": 0}, "on_each_pair's_order": {"agree": 5, "disagree": 0, "too_close_to_tell": 1}, "mean_difference": 11.0, "mean_absolute_difference_as_percent_of_the_mean_size": 13.4, "mean_absolute_difference_in_changes_between_members_as_percent_of_their_mean_size": 3.2}, "CCSD(T) against ωB97M-V": {"on_each_member's_sign": {"agree": 2, "disagree": 0}, "on_each_pair's_order": {"agree": 0, "disagree": 0, "too_close_to_tell": 1}, "mean_difference": 4.3, "mean_absolute_difference_as_percent_of_the_mean_size": 6.8, "mean_absolute_difference_in_changes_between_members_as_percent_of_their_mean_size": null}}}, {"quantity": "the free energy of the whole reaction with the neutral reagent, between separate molecules with no explicit water at 25 °C, in kJ/mol", "methods_and_checks": ["Each cluster is a free molecule, whose name gives the bond that breaks after a dash, or as atoms 1 and 2 of its SMILES, and one step's rate isn't a film's etch rate. The functionals' values are def2-TZVPD single points by PySCF 2.15.1, in SMD water unless another continuum is named, on B3LYP-D4's structures, which a learned potential proposed, and with B3LYP-D4's vibrations. Any CCSD(T) is Psi4 1.11's DLPNO, with MP2's correction to the basis limit and ωB97M-V's solvation. The separate reactants are the cluster alone, and the etchant with its waters, each at 1 mol/L but for water, which is pure.", "Against eight measured equilibria, ωB97M-V's net reactions are 28 kJ/mol (109%) too favourable for the four in which HF replaces a borate's OH, and 6 (47%) off on average for the rest."], "members": [{"member": "SiF₃–SiH₃", "ωB97M-V": -533.8, "PBE0-D3(BJ)": -510.5, "r²SCAN-D4": -526.3, "LC-ωPBE-D3(BJ)": -523.2, "CCSD(T)": -548.0, "ωB97M-V in C-PCM": -536.7}, {"member": "Si(SiH₃)F₂–SiH₃", "ωB97M-V": -549.8, "PBE0-D3(BJ)": -523.6, "r²SCAN-D4": -539.0, "LC-ωPBE-D3(BJ)": -538.9, "CCSD(T)": -560.7, "ωB97M-V in C-PCM": -552.3}, {"member": "Si(SiH₃)₂F–SiH₃", "ωB97M-V": -517.8, "PBE0-D3(BJ)": -490.4, "r²SCAN-D4": -504.8, "LC-ωPBE-D3(BJ)": -506.5, "CCSD(T)": -526.7, "ωB97M-V in C-PCM": -520.0}, {"member": "Si(SiH₃)₃–SiH₃", "ωB97M-V": -464.9, "PBE0-D3(BJ)": -438.6, "r²SCAN-D4": -451.6, "LC-ωPBE-D3(BJ)": -453.8, "CCSD(T)": -471.8, "ωB97M-V in C-PCM": -466.9}], "agreement": {"margin": 4.0, "all methods": {"on_each_member's_sign": {"agree": 4, "disagree": 0}, "on_each_pair's_order": {"agree": 6, "disagree": 0}}, "PBE0-D3(BJ) against ωB97M-V": {"on_each_member's_sign": {"agree": 4, "disagree": 0}, "on_each_pair's_order": {"agree": 6, "disagree": 0}, "mean_difference": 25.8, "mean_absolute_difference_as_percent_of_the_mean_size": 5.0, "mean_absolute_difference_in_changes_between_members_as_percent_of_their_mean_size": 4.6}, "r²SCAN-D4 against ωB97M-V": {"on_each_member's_sign": {"agree": 4, "disagree": 0}, "on_each_pair's_order": {"agree": 6, "disagree": 0}, "mean_difference": 11.1, "mean_absolute_difference_as_percent_of_the_mean_size": 2.2, "mean_absolute_difference_in_changes_between_members_as_percent_of_their_mean_size": 7.2}, "LC-ωPBE-D3(BJ) against ωB97M-V": {"on_each_member's_sign": {"agree": 4, "disagree": 0}, "on_each_pair's_order": {"agree": 6, "disagree": 0}, "mean_difference": 11.0, "mean_absolute_difference_as_percent_of_the_mean_size": 2.1, "mean_absolute_difference_in_changes_between_members_as_percent_of_their_mean_size": 0.8}, "CCSD(T) against ωB97M-V": {"on_each_member's_sign": {"agree": 4, "disagree": 0}, "on_each_pair's_order": {"agree": 6, "disagree": 0}, "mean_difference": -10.2, "mean_absolute_difference_as_percent_of_the_mean_size": 2.0, "mean_absolute_difference_in_changes_between_members_as_percent_of_their_mean_size": 8.8}, "ωB97M-V in C-PCM against ωB97M-V": {"on_each_member's_sign": {"agree": 4, "disagree": 0}, "on_each_pair's_order": {"agree": 6, "disagree": 0}, "mean_difference": -2.4, "mean_absolute_difference_as_percent_of_the_mean_size": 0.5, "mean_absolute_difference_in_changes_between_members_as_percent_of_their_mean_size": 1.1}}}]}